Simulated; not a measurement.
{"formula": "Au3In2Sn2", "space_group": "C2/m", "property": "Bader charges", "method": {"name": "r²SCAN, with Bader's analysis of the density", "program": "our DFT code", "known_error": "In our tests on over 100 crystals, our DFT code's and VASP's mean charges of an element differed by 0.01 e in the median, and by about 0.3 e at most, in perchlorates, where our DFT code's match a calculation with all the electrons."}, "notes": ["A Bader charge is not an oxidation state: in a salt it's usually smaller, and in an alloy it also counts how the atoms share the space.", "Our own script averages the atoms' charges, and gives any maximum of the density on a bond between two like atoms of a non-metal or metalloid to those atoms.", "Electrons between the atoms, as in an electride, count as an atom's unless the density has a maximum there.", "The values leave out spin–orbit coupling."], "values": {"mean_charges_e": {"Au": -0.82, "In": 0.54, "Sn": 0.68}, "mean_basin_volumes_Å3": {"Au": 25.2, "In": 23.1, "Sn": 22.8}}, "structure": {"cell": {"a": 13.158, "b": 4.295, "c": 6.753, "beta": 118.8}, "sites": [["Au", "2a", 0, 0, 0], ["Au", "4i", 0.2529, 0, 0.2717], ["In", "4i", 0.1083, 0, 0.4818], ["Sn", "4i", 0.373, 0, 0.0342]], "relaxed_in": "r²SCAN", "starting_structure": "a calculated one from the Alexandria database"}, "ground_state": {"method": "r²SCAN", "program": "our DFT code", "energy_above_hull_meV_per_atom": 60, "magnetic_order": "none"}, "run_times": {"this_property": ["Our DFT code, r²SCAN single point with Bader charges (7 atoms, 576 k-points): 16 s on 16 vCPUs (Intel Xeon)."]}}